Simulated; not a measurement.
{"formula": "YRu2GeC", "space_group": "Cmcm", "property": "relaxed structure and formation energy", "method": {"name": "r²SCAN", "program": "dft", "known_error": "On alloys and other crystals with few anions or none in our tests, it missed measured formation enthalpies by 0.05 eV per atom and volumes by 1.5% on average. Its competing phases and elements may have used any of our builds. Put on one zero, their energies agreed within 0.13 meV per atom in nine of ten, but about one magnetic run in fifty ended in another state."}, "notes": ["A learned potential took the relaxation's first steps, and DFT finished it. No distortion of lower symmetry was looked for, except any that an order of spins or orbitals brings, so the crystal may be unstable against one.", "The hull is built from a list of measured and predicted phases of these elements, in the same method. Most of those were relaxed by a learned potential and then loosely by DFT, which in a few left the potential's cell as it was.", "In our tests the cohesive energies of 22 transition metals missed by 0.4 eV per atom on average, and a compound carries its elements' errors in proportion.", "The states at the Fermi level are averaged over about 0.1 eV.", "Our list of phases has no other structure of this formula, so none was compared."], "structure": {"cell": {"a": 3.866, "b": 11.088, "c": 7.255}, "sites": [["Y", "4c", 0, 0.4541, 0.25], ["Ru", "8f", 0, 0.1618, 0.0569], ["Ge", "4c", 0, 0.733, 0.25], ["C", "4a", 0, 0, 0]], "relaxed_in": "r²SCAN", "before_relaxation": {"source": "a calculated one, made by putting other elements into a structure from the Materials Project or the Crystallography Open Database and relaxing it with the learned potential PET-OMat", "space_group": "Cmcm", "cell": {"a": 3.866, "b": 11.175, "c": 7.301}, "sites": [["Y", "4c", 0, 0.4535, 0.25], ["Ru", "8f", 0, 0.1614, 0.0559], ["Ge", "4c", 0, 0.7319, 0.25], ["C", "4a", 0, 0, 0]]}}, "values": {"formation_energy_eV_per_atom": -0.559, "energy_above_hull_meV_per_atom": 0, "cohesive_energy_eV_per_atom": 6.2, "band_gap_eV": 0.0, "states_at_fermi_level_per_eV_per_atom": 0.47, "unenhanced_sommerfeld_coefficient_mJ_per_K2_per_mol_of_atoms": 1.1, "density_g_per_cm3": 8.02, "volume_Å3_per_atom": 15.55, "magnetic_order": "none", "dimensions_of_bonding": 3, "is_polar": false, "nearest_neighbours_Å": {"Ru–C": 1.84, "Ru–Ge": 2.51, "Y–C": 2.7}, "neighbours": {"Y": "4 C at 2.70 Å, 3 Ge (1 at 3.09 and 2 at 3.12 Å) and 8 Ru (4 at 3.22 and 4 at 3.32 Å)", "Ru": "1 C at 1.84 Å, 3 Ge at 2.51 Å, 3 Ru (1 at 2.80 and 2 at 2.87 Å) and 4 Y (2 at 3.22 and 2 at 3.32 Å)", "Ge": "6 Ru at 2.51 Å and 3 Y (1 at 3.09 and 2 at 3.12 Å)", "C": "2 Ru at 1.84 Å (180° apart) and 4 Y at 2.70 Å [CRu₂Y₄ octahedron, uneven bonds]"}, "shortest_distances_of_other_pairs_Å": {"Y–Y": 3.77, "Ge–Ge": 3.87}, "lowest_mixture_of_other_formulas": [{"formula": "Y2Ru2Ge2C", "space_group": "C2/m", "share_of_atoms": 0.7, "formation_energy_eV_per_atom": -0.757, "structure_is_from": "Alexandria"}, {"formula": "Ru", "share_of_atoms": 0.2}, {"formula": "C", "share_of_atoms": 0.1}], "energy_above_that_mixture_meV_per_atom": -28}, "notes_on_the_results": {"notes": ["Through its 4 C, Y shares edges with 4 Y, and corners with 4 Y (Y–C–Y 180°). That count leaves out Ru and Ge.", "The formation energy is relative to hcp Y (ferromagnetic in r²SCAN, unlike the real metal; the moments lower that metal by about 40 meV per Y atom), hcp Ru, diamond Ge and graphite.", "The relaxed crystal is itself among the listed phases, one from Alexandria.", "No lower state came from starting with parallel or opposed spins."]}, "run_times": {"relaxation_and_ground_state": ["r²SCAN single point, 9 runs (10 atoms): from 11 s (72 k-points, spin-polarised) to 24 s (240 k-points, spin-polarised, light settings) on 4 vCPUs (AMD EPYC), summing to 2.4 min.", "r²SCAN single point, 3 runs (spin-polarised, light settings): from 7 s (10 atoms, 240 k-points) to 22 s (20 atoms, 150 k-points) on 16 vCPUs (AMD EPYC), summing to 44 s.", "r²SCAN relaxation, 2 runs (10 atoms): 10 s (240 k-points, 5 steps) and 13 s (540 k-points, 4 steps) on 16 vCPUs (AMD EPYC).", "r²SCAN single point with band energies (10 atoms, 300 k-points, bands at 244 k-points): 14 s on 16 vCPUs (AMD EPYC).", "Together these used 31 vCPU-minutes."]}}